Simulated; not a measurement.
{"formula": "K2S2", "space_group": "P-62m", "property": "Raman spectrum", "method": {"name": "harmonic modes at Γ, from force constants by displacements in r²SCAN+rVV10, and Born charges and Raman tensors by perturbation theory in r²SCAN, with Placzek's formula for a powder's areas at 532 nm and 300 K, off resonance", "program": "The DFT code, with our own scripts for the modes, their symmetries and their areas", "known_error": "In our tests on 40 insulators, half of 110 measured Raman lines were met within 1.4%, and nine in ten within 7%; the line of largest area was the one that is measured strongest in 8 of 10 crystals (whose spectra we took from memory), and no efficiency was set against a measured one."}, "notes": ["Strongest means of largest area. Widths aren't calculated, and a narrow line may stand taller.", "Only a few kinds of bond are examined in naming a mode's motion, so it may also stretch others.", "Polar modes are given at their transverse frequencies, with only the Raman area that is scattered within about 15 cm⁻¹ of those. Their longitudinal and oblique waves scatter at other frequencies, and are left out of the lines, the total and the shares.", "Stability away from Γ wasn't calculated.", "The remaining notes are on the crystal's structure and ground state.", "The gap in r²SCAN+rVV10 is typically 20 to 30% too narrow, by our tests."], "caution": "Some of these results are doubtful; see the notes after them.", "structure": {"cell": {"a": 8.45, "c": 5.779}, "sites": [["K", "3f", 0.3074, 0, 0], ["K", "3g", 0.6422, 0, 0.5], ["S", "2e", 0, 0, 0.3164], ["S", "4h", "1/3", "2/3", 0.185]], "relaxed_in": "r²SCAN+rVV10", "starting_structure": "a calculated one from the Materials Project"}, "values": {"lines_allowed_by_symmetry": 15, "strongest_line_cm-1": 461, "strongest_line_percent_of_area": 48, "strongest_line_efficiency_1e-9_per_cm_per_sr": 140, "total_efficiency_1e-9_per_cm_per_sr": 300, "lines": [{"frequency_cm-1": 83, "symmetry": "E″", "area_percent_of_strongest": 35, "kinetic_energy_and_motion": "K 65%, S 35%"}, {"frequency_cm-1": 95, "symmetry": "E″", "area_percent_of_strongest": "<1", "kinetic_energy_and_motion": "K 83%, S 17%"}, {"frequency_cm-1": 105, "symmetry": "E′", "area_percent_of_strongest": "<1", "kinetic_energy_and_motion": "K 53%, S 47%"}, {"frequency_cm-1": 111, "symmetry": "E′", "area_percent_of_strongest": "<1", "kinetic_energy_and_motion": "K 80%, S 20%"}, {"frequency_cm-1": 116, "symmetry": "A1′", "area_percent_of_strongest": 2, "kinetic_energy_and_motion": "K 100%"}, {"frequency_cm-1": 124, "symmetry": "E′", "area_percent_of_strongest": 4, "kinetic_energy_and_motion": "K 89%"}, {"frequency_cm-1": 130, "symmetry": "E″", "area_percent_of_strongest": "<1", "kinetic_energy_and_motion": "S 89%; turns S₂ groups"}, {"frequency_cm-1": 152, "symmetry": "E″", "area_percent_of_strongest": 24, "kinetic_energy_and_motion": "S 87%; turns S₂ groups"}, {"frequency_cm-1": 160, "symmetry": "A1′", "area_percent_of_strongest": "<1", "kinetic_energy_and_motion": "K 100%"}, {"frequency_cm-1": 160, "symmetry": "E′", "area_percent_of_strongest": "<1", "kinetic_energy_and_motion": "S 74%, K 26%; shifts S₂ groups"}, {"frequency_cm-1": 165, "symmetry": "E″", "area_percent_of_strongest": 4, "kinetic_energy_and_motion": "S 73%, K 27%; turns S₂ groups"}, {"frequency_cm-1": 179, "symmetry": "E′", "area_percent_of_strongest": "<1", "kinetic_energy_and_motion": "S 54%, K 46%"}, {"frequency_cm-1": 185, "symmetry": "E′", "area_percent_of_strongest": "<1", "kinetic_energy_and_motion": "S 50%, K 50%"}, {"frequency_cm-1": 461, "symmetry": "A1′", "area_percent_of_strongest": 100, "kinetic_energy_and_motion": "S 100%; stretches S–S"}, {"frequency_cm-1": 483, "symmetry": "A1′", "area_percent_of_strongest": 36, "kinetic_energy_and_motion": "S 100%; stretches S–S"}], "optical_modes_by_where_symmetry_allows_them": {"Raman": "4A1′ + 5E″", "infrared": "3A2″", "Raman and infrared": "6E′", "neither Raman nor infrared": "A1″ + 3A2′"}, "mean_electronic_permittivity": 3.0}, "ground_state": {"method": "r²SCAN+rVV10", "program": "dft", "energy_above_hull_meV_per_atom": 0, "magnetic_order": "none"}, "notes_on_the_results": {"notes": ["In the vibration at 461 cm⁻¹, with the largest move of an atom taken as 0.1 Å, the first-order changes of length include 0.00 to +0.20 Å for S–S (2.12 to 2.14 Å long) and −0.06 to +0.03 Å for K–S (3.12 to 3.27 Å long, and changing most at 3.27).", "For the three strongest lines, the sites with at least 15% of the kinetic energy are: S2 (100%) in the A1′ line at 461 cm⁻¹; S1 (100%) in the A1′ line at 483 cm⁻¹; K1 (58%) and S1 (23%) in the E″ line at 83 cm⁻¹. An element's sites are numbered in the structure's order.", "With a least direct gap of only 2.11 eV in r²SCAN+rVV10, the Raman strengths are rough, and in our test a gap of 1.2 eV gave ZnO the wrong strongest line. They grow fast as a gap narrows, so any error in the gap shows in them, and a laser of 2.33 eV that is near the real gap, or above it, gives other strengths, by resonance."]}, "run_times": {"this_property": ["r²SCAN+rVV10 finite-difference Γ-point phonons with their ground state (12 atoms, 80 k-points): 43 s on 16 vCPUs (AMD EPYC).", "r²SCAN DFPT permittivity and Born charges with their ground state (12 atoms, 80 k-points, further k-points of its own for the field's response): 20 s on 16 vCPUs (AMD EPYC).", "r²SCAN DFPT Raman tensors and χ⁽²⁾ with their ground state (12 atoms, 36 k-points, 175-point k-mesh for the density and further k-points of its own for the field's response): 1.7 min on 16 vCPUs (Intel Xeon).", "Together these used 44 vCPU-minutes."]}}